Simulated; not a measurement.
{"formula": "Cs3Rb2UO6", "space_group": "C2/m", "property": "Bader charges", "method": {"name": "r²SCAN, with Bader's analysis of the density", "program": "our DFT code", "known_error": "In our tests on over 100 crystals, our DFT code's and VASP's mean charges of an element differed by 0.01 e in the median, and by about 0.3 e at most, in perchlorates, where our DFT code's match a calculation with all the electrons."}, "notes": ["A Bader charge is not an oxidation state: in a salt it's usually smaller, and in an alloy it also counts how the atoms share the space.", "Our own script averages the atoms' charges, and gives any maximum of the density on a bond between two like atoms of a non-metal or metalloid to those atoms.", "Electrons between the atoms, as in an electride, count as an atom's unless the density has a maximum there.", "The values leave out spin–orbit coupling.", "The remaining notes are on the crystal's structure and ground state.", "Without a U, r²SCAN can turn an insulating oxide or halide with moments into a metal.", "r²SCAN can give a metal moments that are too large, or that the real one lacks, and can choose the wrong order."], "caution": "The crystal's structure or ground state is in some doubt; see the notes after the results.", "structure": {"cell": {"a": 6.865, "b": 11.811, "c": 6.998, "beta": 108.42}, "sites": [["Cs", "2a", 0, 0, 0], ["Cs", "4g", 0, 0.3286, 0], ["Rb", "4h", 0, 0.1658, 0.5], ["U", "2d", 0, 0.5, 0.5], ["O", "4i", 0.3226, 0, 0.693], ["O", "8j", 0.1834, 0.3791, 0.6839]], "relaxed_in": "r²SCAN", "starting_structure": "a calculated one from the Alexandria database"}, "values": {"mean_charges_e": {"Cs": 0.82, "Rb": 0.84, "U": 2.91, "O": -1.18}, "mean_basin_volumes_Å3": {"Cs": 34.1, "Rb": 25.9, "U": 14.2, "O": 16.8}}, "ground_state": {"method": "r²SCAN", "program": "our DFT code", "energy_above_hull_meV_per_atom": 47, "magnetic_order": "ferromagnetic", "kind_of_order_is_decided_in_this_method": false}, "notes_on_the_results": {"notes": ["The remaining notes are on the crystal's structure and ground state.", "The magnetic order is undecided, since a rougher run with opposed spins, which are slight within the atomic spheres, ended near or below parallel spins and wasn't followed up.", "The ground state's Fermi level lies about 0.2 eV below a gap of about 2.2 eV, with 1 hole between them for every 12 atoms.", "Spin–orbit coupling takes the ground state's density of states at the Fermi level from 0.24 to 0.36 per eV per atom."]}, "run_times": {"this_property": ["Our DFT code, r²SCAN single point with Bader charges (12 atoms, 336 k-points, spin-polarised): 60 s on 16 vCPUs (Intel Xeon)."]}}